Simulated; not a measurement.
{"material": "P6₃/mmc Hf(10-11) on Im-3m Na(100)", "family": "joints between two conductors", "design": {"substrate": "Na", "film": "Hf", "fit": 1}, "method": "One abrupt interface between two stoichiometric slabs in vacuum, at 0 K, with the film strained to the substrate. Indices are on the axes of each space group's standard setting. Each crystal was relaxed beforehand in r²SCAN+rVV10 in VASP. The learned potential PET-MAD ranked its faces and endings, and with D3 chose the arrangement, and but for magnetic metals and some other magnets set the film's thinning and inner displacements and each slab's far face, which DFT holds as they are. r²SCAN+rVV10 in our DFT code (PAW, 480 eV, dipole correction) relaxed up to 6 Å on each side of the interface, and the same atoms of each slab alone, for up to three pairs of endings. The values are those of the pair with the highest work of separation less the cost of its two cuts, which is the potential's less what the bare slabs gain in DFT.", "check_against_measurements": {"summary": "The works were compared with published values for 30 pairs. The 6 pairs of solid elements, whose values rest on estimated surface energies, were 0.27 J/m² off (root mean square), but the 24 of a metal on a carbide, nitride or boride, mostly measured as liquid drops and then raised by 28% (the median by which the solid metals' calculated surface energies exceed their liquids' measured surface tensions), were 1.3 J/m² too high on average, and their differences hardly beat predicting none (1.15 against 1.26 J/m²). The work functions of 41 faces, nearly all of elements, were 0.31 eV off, and 0.11 eV too low on average. Works between other compounds, and the distance, are unchecked. About a fifth of the library was added after this comparison: most of its magnets, ordered alloys and semimetals, every crystal of over 24 atoms, and those with Pr, Nd or a noble gas.", "properties": {"work of separation": {"bar": "missed, with an error in a change of 1.18 J/m², against a bar of 0.45 and 1.44 for predicting no change", "least_change_taken_as_resolved": "1.45 J/m²"}, "contact potential": {"bar": "missed, with an error in a change of 0.41 eV, against a bar of 0.30 and 0.82 for predicting no change", "least_change_taken_as_resolved": "0.45 eV"}}}, "warnings": ["Nothing tests how far the two crystals would react in time, or whether this interface could be grown. Other faces, endings or oxygen contents can give very different values."], "caution": "Some of these results are doubtful; see the notes after them.", "substrate": {"formula": "Na", "space_group": "Im-3m", "lattice_lengths_A": [4.183, 4.183, 4.183], "face": "(100)", "cells_in_the_ending": 1, "outer_planes_before_relaxing": "Na, Na at 2.1 Å", "bare_work_function_eV": 2.68}, "film": {"formula": "Hf", "space_group": "P6_3/mmc", "lattice_lengths_A": [3.183, 3.183, 5.022], "face": "(10-11)", "cells_in_the_ending": 1, "outer_planes_before_relaxing": "Hf, Hf at 0.4 Å, Hf at 2.4 Å, Hf at 2.8 Å", "note": "The lattice lengths are the unstrained crystal's, and the bare levels the strained film's.", "bare_work_function_eV": 4.17}, "fit": "3 cells of Hf(10-11) on 3 of Na(100), with [2-1-1-3] along [01-1], in 52.5 Å² and 48 atoms; the film is strained by +0.7% and −4.7% in the plane and +1.5% along its normal", "values": {"work_of_separation_J_per_m2": 1.23, "shortest_distance_across_A": 3.2, "contact_potential_eV": 1.49}, "standard_errors": {}, "definitions": {"work_of_separation_J_per_m2": "The energy to part the interface into two relaxed slabs, with the film still strained.", "shortest_distance_across_A": "The shortest distance between an atom of the substrate and one of the film.", "contact_potential_eV": "The film's work function less the substrate's, on the bare faces that join."}, "search": ["the learned potential PET-MAD, with D3's dispersion, relaxed 32 placings, and has a work of separation of 1.24 J/m² for this one", "Hf ends, before relaxing and in one cell of its face, in Hf, Hf at 0.4 Å, Hf at 2.4 Å, Hf at 2.8 Å"], "other_endings": [], "bonding": "shortest distance across 3.20 Å (Hf–Na, the film's atom first); contacts within 1.17 times their covalent radii and 0.7 Å of both atoms' shortest: Hf–Na 28.6 per nm² at 3.20–3.97 Å", "structure": {"cell_A": [[4.183, 4.183, 0.0], [-8.367, 4.183, 0.0], [0.0, 0.0, 35.84]], "symbols": "Na Na Na Na Na Na Na Na Na Na Na Na Na Na Na Na Na Na Hf Hf Hf Hf Hf Hf Hf Hf Hf Hf Hf Hf Hf Hf Hf Hf Hf Hf Hf Hf Hf Hf Hf Hf Hf Hf Hf Hf Hf Hf", "substrate_atoms": 18, "positions_from_the_learned_potential_A": [[-2.09, 6.28, 6.84], [-4.18, 4.19, 9.0], [-2.09, 6.28, 11.07], [-4.37, 4.19, 13.09], [-2.64, 5.73, 15.79], [-4.96, 3.67, 16.52], [2.1, 2.1, 6.84], [0.0, 0.0, 9.0], [-6.27, 6.28, 11.07], [-8.26, 4.17, 13.08], [2.64, 2.71, 15.89], [0.37, 0.92, 16.4], [-2.09, 2.1, 6.84], [0.0, 4.19, 9.0], [-2.09, 2.09, 11.07], [0.08, 4.21, 13.08], [-2.08, 2.36, 15.1], [0.18, 4.55, 16.58], [0.22, 4.69, 29.0], [-1.35, 2.12, 28.65], [-3.59, 2.51, 26.7], [-1.02, 4.09, 26.25], [-1.82, 1.78, 24.17], [-0.62, 6.1, 23.8], [-1.42, 3.8, 21.69], [1.17, 5.36, 21.31], [-1.04, 5.78, 19.29], [-2.6, 3.18, 18.85], [-5.36, 3.3, 29.0], [-2.75, 4.91, 28.65], [-4.99, 5.3, 26.7], [-2.42, 6.88, 26.25], [-3.21, 4.57, 24.17], [-6.2, 4.7, 23.8], [-2.8, 6.6, 21.71], [-4.39, 3.97, 21.28], [-6.63, 4.39, 19.3], [-4.02, 5.98, 18.93], [1.61, 1.9, 29.0], [-4.14, 7.7, 28.65], [1.98, 3.9, 26.7], [0.37, 1.3, 26.25], [-4.61, 7.36, 24.17], [0.77, 3.31, 23.8], [-0.02, 1.0, 21.74], [-5.8, 6.74, 21.32], [0.35, 2.95, 19.32], [2.91, 4.56, 19.0]], "relaxed_positions_A": [[-2.09, 6.28, 6.84], [-4.18, 4.19, 9.0], [-2.09, 6.28, 11.07], [-4.37, 4.2, 13.09], [-2.63, 5.78, 15.74], [-4.9, 3.68, 16.57], [2.1, 2.1, 6.84], [0.0, 0.0, 9.0], [-6.27, 6.28, 11.07], [-8.25, 4.21, 13.08], [2.7, 2.74, 15.83], [0.45, 0.94, 16.45], [-2.09, 2.1, 6.84], [0.0, 4.19, 9.0], [-2.09, 2.09, 11.07], [0.08, 4.21, 13.09], [-2.09, 2.35, 15.13], [0.15, 4.49, 16.62], [0.18, 4.67, 29.08], [-1.39, 2.1, 28.73], [-3.63, 2.48, 26.78], [-1.06, 4.06, 26.33], [-1.86, 1.76, 24.25], [-0.66, 6.07, 23.88], [-1.42, 3.79, 21.79], [1.17, 5.35, 21.4], [-1.06, 5.75, 19.4], [-2.62, 3.14, 18.99], [-5.4, 3.27, 29.08], [-2.78, 4.89, 28.73], [-5.02, 5.27, 26.78], [-2.45, 6.85, 26.33], [-3.25, 4.55, 24.25], [-6.24, 4.68, 23.88], [-2.81, 6.58, 21.79], [-4.4, 3.95, 21.39], [-6.64, 4.35, 19.4], [-4.04, 5.95, 19.02], [1.58, 1.88, 29.08], [-4.18, 7.68, 28.73], [1.95, 3.88, 26.78], [0.34, 1.28, 26.33], [-4.64, 7.34, 24.25], [0.74, 3.29, 23.88], [-0.03, 0.99, 21.81], [-5.81, 6.73, 21.41], [0.34, 2.91, 19.41], [2.9, 4.52, 19.07]], "largest_force_eV_per_A": 0.06}, "notes_on_the_results": {"warnings": ["The joined cell has rearranged, moving an atom of Na in Na by 1.4 Å, and another search could end elsewhere."]}, "run_times": ["structure search with the learned potential PET-MAD and D3 (48 atoms): 77 s on 16 vCPUs (AMD EPYC).", "r²SCAN+rVV10 relaxation of a slab in our DFT code, 3 runs (18 to 48 atoms): 15 to 297 s each on 16 vCPUs (AMD EPYC, Intel Xeon).", "r²SCAN+rVV10 single point of a slab in our DFT code, 3 runs (18 to 48 atoms): 15 to 118 s each on 16 vCPUs (AMD EPYC, Intel Xeon)."]}